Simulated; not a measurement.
{"step": "Mo(H2O)(NH)* → Mo(NH)* + H2O*", "face": "β-Mo₂N(001)", "about": "Part of a network of reactions for the thermal atomic layer deposition of Mo2N on itself. The slab was cut from the crystal at rev-vdW-DF2's lattice (a = 4.244, c = 7.987 Å), and is 10.3 Å thick, with its lowest 67% of atoms held and Mo and N outermost. In rev-vdW-DF2 it had the lowest surface energy of 12 endings with the film's own formula, of 8 low-index faces that aren't polar, each in its smallest cell. In rev-vdW-DF2's tests of this slab with Cl, CO and an adatom, a finer k-mesh than the energies' moved an energy of adsorption by up to 0.03 eV (1.3%), a wider cell (where the site was the same) by 0.01 eV (0.4%), and more held layers by 0.01 eV (0.6%), where the percentages are of those energies' mean size. In rev-vdW-DF2 3.5% of the bulk crystal's phonon modes are imaginary, down to 125i cm⁻¹, so it may distort, though this slab didn't. By that functional's static energies this ending would take up more N wherever the film is stable, so a lone fragment here binds to a face that would probably be partly covered. Vibrations are taken on a rigid slab, so by the reduced mass the stretch of a bond to one of its N, other than H's, can be a quarter or more too low. The film is taken to be this form of the crystal, though it may grow in another, or be amorphous.", "method": "Plane-wave PAW DFT in our DFT code. rev-vdW-DF2 made the structures and vibrations, from starts that learned potentials proposed, and r²SCAN+rVV10, optB88-vdW and RPBE are single points on those structures. optB88-vdW is close kin to rev-vdW-DF2, so their agreement shows little, and RPBE has no dispersion, so it binds large fragments too weakly. A star marks what is adsorbed. Each fragment is alone in its cell on a clean face, where a film that grows is crowded and rough. Energies are electronic, with no zero-point energy unless they say so. The slab is Mo72N36, with its lowest 72 atoms held, in a cell of 1.08 nm² by 27.5 Å, with a dipole correction. Its k-mesh is 2×2 shifted for structures and 3×3 shifted for energies, which are extrapolated from a Gaussian smearing of 0.2 eV. Each energy had a search for lower electronic states. rev-vdW-DF2's also tested for a magnet, and the other methods have spin only where it found one. Wavenumbers are with the slab held still, so by the reduced mass the stretch of a bond to one of its atoms is too low, by up to about half where that atom is much the lighter. Reactants and products are each at their lowest found, and apart, from runs that aren't among those timed here. Atoms count as bonded within 1.22 times the sum of their covalent radii plus 0.1 Å, and hollows of different stacking aren't told apart.", "search": "The learned potential PET-MAD began 18 scans and 40 guesses with the bonds half made, and refined the lowest, which it also tried at 24 other places. Another learned potential climbed from 32 copies of the lowest tops. DFT tried 4 of the lowest paths, and a lower one may exist. Moves between sites and conformers are taken to be faster than the step. One calculator jumped between all these structures, which is the likely cause of any warning on its trajectory's energy.", "known_errors": ["Against 15 barriers of small molecules on Ru, Rh, Ir and NiAl, derived from measurements (three are those of functionals that match molecular beams, one of them RPBE), the mean absolute error was 0.41 eV (46% of the mean size) in rev-vdW-DF2, 0.50 (55%) in r²SCAN+rVV10, 0.35 (39%) in optB88-vdW and 0.16 (18%) in RPBE. On average rev-vdW-DF2 put the 7 from the gas 0.56 eV (77%) too low, the 5 splittings on the surface 0.29 eV (31%) too low and the 3 recombinations 0.28 eV (22%) too high. In rev-vdW-DF2, 29 differences between them of over 0.2 eV (0.87 on average) were 58% off, and 86% had the right sign. So rev-vdW-DF2 missed our pass mark (0.2 eV and 25%, with differences under 50% off and 85% right in sign). RPBE met it. Trends between faces are barely tested. No measured case had a halogen, a precursor or a large ligand, or was on Mo or a silicide.", "In all 26 whole reactions that were checked against tabulated enthalpies (of metal halides, carbonyls and RuO₄), all four methods put the way from the gaseous precursor to the film too far uphill, by a mean 1.6 to 1.9 eV a molecule (47% to 57% of the mean size). Their spread doesn't show this error, and how it's shared among the steps is unknown.", "A random 162 steps were searched again on PET-MAD alone, about three times as hard and from another seed. In rev-vdW-DF2 its top was over 0.1 eV lower (about 14% of a typical barrier) in 24, and that much higher in 11. Only 10 of the lower ones were converged saddles that lead to the products, and those were at most 0.5 eV lower.", "As a test of the program alone, VASP made r²SCAN+rVV10 single points on the same structures for 1099 steps of smaller fragments without spin. Its barriers differed from our DFT code's by a mean 0.004 eV (0.6% of their mean size), and by at most 0.03."], "outcome": "The top is a saddle that was converged on DFT's forces, with a negative curvature along its mode. DFT relaxations from its two sides gave the structures before and after it. Those could stop at 0.05 eV/Å, so either may be a shelf and no true minimum.", "top_above_the_reactants_eV": {"rev-vdW-DF2": 0.57, "r²SCAN+rVV10": 0.58, "optB88-vdW": 0.52, "RPBE": 0.52, "range": "0.06 eV, 11% of their mean size (0.06 eV without RPBE)"}, "reaction_energy_eV": {"rev-vdW-DF2": 0.31, "r²SCAN+rVV10": 0.38, "optB88-vdW": 0.31, "RPBE": 0.29, "range": "0.09 eV, 28% of their mean size (0.07 eV without RPBE)", "signs": "agree"}, "rates": {"about": "By transition-state theory, at kT/h over the highest in free energy of the top and the two sides, with no tunnelling, diffusion or count of equivalent paths. Where two fragments meet, a constant is per site, and is to be multiplied by both coverages. The adsorbate's atoms vibrate harmonically on a rigid slab, with imaginary modes and those under 50 cm⁻¹ raised to that, which understates the entropy of what is loosely bound.", "°C": [200, 300, 400], "forward": {"rev-vdW-DF2_zero_point_change_to_the_top_eV": -0.03, "rev-vdW-DF2_prefactor_over_the_top_at_300_°C_per_s": "3.5e+12", "log10_rate_constant_per_s": {"rev-vdW-DF2": [6.8, 7.8, 8.5], "r²SCAN+rVV10": [6.7, 7.7, 8.4], "optB88-vdW": [7.3, 8.2, 8.9], "RPBE": [7.2, 8.2, 8.8], "range": [0.6, 0.5, 0.5], "range_without_RPBE": [0.6, 0.5, 0.5]}}, "backward": {"rev-vdW-DF2_zero_point_change_to_the_top_eV": -0.01, "rev-vdW-DF2_prefactor_over_the_top_at_300_°C_per_s": "1.2e+12", "log10_rate_constant_per_s": {"rev-vdW-DF2": [9.4, 9.9, 10.2], "r²SCAN+rVV10": [10.0, 10.4, 10.6], "optB88-vdW": [10.0, 10.3, 10.6], "RPBE": [9.7, 10.1, 10.4], "range": [0.6, 0.5, 0.4], "range_without_RPBE": [0.6, 0.5, 0.4]}}}, "in_rev-vdW-DF2": {"apart": {"Mo(H2O)(NH)*": "Mo to 4 Mo; N to 2 Mo", "Mo(NH)*": "Mo to 4 Mo; N to 1 Mo", "H2O*": "O to 1 Mo"}, "along_the_path": {"before": {"eV_against_the_top_on_the_structures_mesh": -0.53, "parting_Mo1–O4_Å": 2.21, "bonded": "Mo to 4 Mo; N to 1 Mo"}, "top": {"eV_against_the_top_on_the_structures_mesh": 0.0, "parting_Mo1–O4_Å": 2.78, "bonded": "Mo to 3 Mo; N to 1 Mo"}, "after": {"eV_against_the_top_on_the_structures_mesh": -0.28, "parting_Mo1–O4_Å": 3.85, "bonded": "Mo to 4 Mo; N to 1 Mo; O to 1 Mo"}}, "at_the_top": {"bonds_to_the_slab_Å": {"Mo1–Mo(s)": [2.26, 2.64, 3.15], "N2–Mo(s)": [2.08]}, "own_bonds_Å": {"Mo1–N2": 1.92, "N2–H3": 1.03, "O4–H5": 0.99, "O4–H6": 0.98}, "bader_charge_e": -0.32, "bader_charges_e": {"Mo1": 0.65, "N2": -1.21, "H3": 0.35, "O4": -1.19, "H5": 0.53, "H6": 0.55}, "work_function_eV": {"clean": 4.15, "with_it": 3.54}, "d_band_centre_of_the_bonded_atoms_when_clean_eV": -0.32, "largest_move_of_a_slab_atom_Å": 0.21, "wavenumbers_cm-1": "128i 80 103 118 187 196 234 291 440 502 521 561 617 791 1479 3231 3311 3545", "structure_Å": "Mo1 0.00 0.00 1.53; N2 0.44 -1.85 1.76; H3 0.03 -2.46 2.48; O4 1.20 2.43 2.16; H5 2.09 2.07 1.89; H6 1.33 2.96 2.98; Mo(s) 1.13 0.44 -0.37; Mo(s) -1.94 0.37 -0.23; Mo(s) 0.94 -2.48 -0.16"}}, "doubts": ["Some of these results are doubtful; see the notes after them."], "notes_on_the_results": {"doubts": ["Mo(NH)* had the program's warning on its electronic state: density in vacuum."]}, "run_times": ["a search for a fragment's poses with the learned potential PET-MAD (114 atoms): 1,285 s on 16 vCPUs (AMD EPYC).", "a search for a step's saddles with the learned potential PET-MAD (114 atoms): 2,286 s on 16 vCPUs (AMD EPYC).", "rev-vdW-DF2 search for a saddle and its ends in our DFT code, with the learned potential PET-MAD choosing the steps, 2 runs (114 atoms): 1,528 to 3,031 s each on 16 vCPUs (AMD EPYC, Intel Xeon).", "rev-vdW-DF2 relaxation of a slab in our DFT code (108 atoms): 56 s on 16 vCPUs (AMD EPYC).", "rev-vdW-DF2 single point on a slab in our DFT code, with a search for lower electronic states, 3 runs (108 to 114 atoms): 31 to 1,761 s each on 16 vCPUs (AMD EPYC, Intel Xeon).", "r²SCAN+rVV10 single point on a slab in our DFT code, with a search for lower electronic states, 2 runs (108 to 114 atoms): 227 to 421 s each on 16 vCPUs (AMD EPYC, Intel Xeon).", "optB88-vdW single point on a slab in our DFT code, with a search for lower electronic states, 2 runs (108 to 114 atoms): 95 to 100 s each on 16 vCPUs (AMD EPYC, Intel Xeon).", "RPBE single point on a slab in our DFT code, with a search for lower electronic states, 2 runs (108 to 114 atoms): 122 to 200 s each on 16 vCPUs (Intel Xeon).", "searches for saddles and their ends with a learned potential, and not DFT (114 atoms): 36 s on one shared H100.", "rev-vdW-DF2 force constants of an adsorbate by finite differences in our DFT code (114 atoms): 2,356 s on 16 vCPUs (Intel Xeon)."]}